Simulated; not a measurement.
{"formula": "Sr3Sn2", "space_group": "P4_32_12", "property": "spin–orbit splittings at the band edges", "method": {"name": "r²SCAN with spin–orbit coupling", "program": "dft", "known_error": "In our tests on 11 semiconductors with no atom heavier than tellurium, r²SCAN's split-off energies were typically 5% under the measured ones (in Carrier and Wei, arXiv:cond-mat/0403409), while its gaps are usually too narrow, and its spin splittings have had only one test against measurement (Sakano et al., arXiv:1205.3005)."}, "notes": ["The bands, and so the gap, were made self-consistent with spin–orbit coupling, with no atom moved.", "Coordinates of k are in the reciprocal axes of the conventional cell."], "values": {"r²SCAN_gap_without_the_coupling_eV": 0.51, "r²SCAN_gap_with_the_coupling_eV": 0.46, "valence_top_at": "near k = (0.33, 0.33, 0)", "conduction_bottom_at": "near k = (0.18, 0, 0)", "valence_spin_splitting_meV": 28, "conduction_spin_splitting_meV": 6}, "structure": {"cell": {"a": 6.43, "c": 17.091}, "sites": [["Sr", "4a", 0.1727, 0.1727, 0], ["Sr", "8b", 0.0903, 0.3449, 0.3879], ["Sn", "8b", 0.0915, 0.179, 0.7995]], "relaxed_in": "r²SCAN", "starting_structure": "a guess, made by putting other elements into another crystal's structure, and relaxing or resizing it with learned potentials"}, "ground_state": {"method": "r²SCAN", "program": "dft", "energy_above_hull_meV_per_atom": 28, "magnetic_order": "none"}, "notes_on_the_results": {"notes": ["Without the coupling, neither edge is a threefold level that lies clear of the other bands, so no split-off energy is given.", "Spins at the valence edge: the band's two branches lie 28 meV apart. The edge is a valley away from the k-points at which time reversal makes them meet, so it has no linear coefficient.", "Spins at the conduction edge: the band's two branches lie 5.6 meV apart. The edge lies 0.173 Å⁻¹ from Γ, where time reversal makes them meet, and 268 meV lower than the band there. That is more than the splitting, so the edge has been moved by something else, and no linear coefficient describes it. Close to Γ the band's branches part by 2αk, with α of 0.24 eV Å across [0 0 1] and 0.18 along it, which doesn't count as the edge's.", "The remaining notes are on the crystal's structure and ground state.", "At its size, the gap in r²SCAN is typically 20 to 40% too narrow, by our tests, and can be under half the real one."]}, "run_times": {"this_property": ["r²SCAN+SOC single point with band energies (20 atoms, 32 k-points, with a search for the band edges over many further k-points): 1.7 min on 16 vCPUs (AMD EPYC)."]}}